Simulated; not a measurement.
{"formula": "Na3Si17", "space_group": "Fd-3m", "property": "sound and Debye temperature", "units": {"longitudinal speed of sound": "km/s", "transverse speed of sound": "km/s", "Debye temperature": "K"}, "notes": ["The starting structure is a measured one from the Crystallography Open Database, with 40 atoms in the primitive cell.", "A method without structure_from relaxed the crystal itself. Its time sums all of its runs on this crystal, with any search of magnetic orders. A method with structure_from starts from that ground state, whose runs its time leaves out, and so does one with relaxed_again_from, which then relaxes the crystal by its own method. Runs on elements and free atoms, which many crystals share, are mostly left out too. Machines differ, so like runs' times can differ severalfold. K-points are counted before symmetry."], "calculated": {"GGAs with dispersion forces": [{"method": "BEEF-vdW, from the elastic constants", "program": "VASP 6.6.1", "structure_from": "BEEF-vdW", "calculation": "Christoffel's equation for sound", "values": {"longitudinal speed of sound": 7.82, "transverse speed of sound": 4.55, "Debye temperature": 553}}, {"method": "optB86b-vdW, from the elastic constants", "program": "VASP 6.6.1", "structure_from": "optB86b-vdW", "calculation": "Christoffel's equation for sound", "values": {"longitudinal speed of sound": 7.76, "transverse speed of sound": 4.45, "Debye temperature": 541}}, {"method": "optB88-vdW, from the elastic constants", "program": "VASP 6.6.1", "structure_from": "optB88-vdW", "calculation": "Christoffel's equation for sound", "values": {"longitudinal speed of sound": 7.7, "transverse speed of sound": 4.47, "Debye temperature": 542}}, {"method": "PBE+D3, from the elastic constants", "program": "our DFT code", "structure_from": "PBE+D3", "calculation": "Christoffel's equation for sound", "values": {"longitudinal speed of sound": 7.8, "transverse speed of sound": 4.4, "Debye temperature": 541}, "vCPU_hours": 3.1, "longest_run": "Our DFT code, PBE+D3 relaxation in a fixed cell for the elastic constants (40 atoms, 7×7×7 k-mesh, 8 steps): 4.3 min on 16 vCPUs (Intel Xeon)"}, {"method": "rev-vdW-DF2, from the elastic constants", "program": "VASP 6.6.1", "structure_from": "rev-vdW-DF2", "calculation": "Christoffel's equation for sound", "values": {"longitudinal speed of sound": 7.74, "transverse speed of sound": 4.45, "Debye temperature": 541}}, {"method": "revPBE+D3, from the elastic constants", "program": "our DFT code", "structure_from": "revPBE+D3", "calculation": "Christoffel's equation for sound", "values": {"longitudinal speed of sound": 7.88, "transverse speed of sound": 4.43, "Debye temperature": 547}, "vCPU_hours": 0.99, "longest_run": "Our DFT code, revPBE+D3 relaxation in a fixed cell for the elastic constants (40 atoms, 7×7×7 k-mesh, 8 steps): 1.9 min on 16 vCPUs (AMD EPYC)"}, {"method": "rVV10, from the elastic constants", "program": "VASP 6.6.1", "structure_from": "rVV10", "calculation": "Christoffel's equation for sound", "values": {"longitudinal speed of sound": 7.67, "transverse speed of sound": 4.49, "Debye temperature": 542}}, {"method": "vdW-DF-cx, from the elastic constants", "program": "VASP 6.6.1", "structure_from": "vdW-DF-cx", "calculation": "Christoffel's equation for sound", "values": {"longitudinal speed of sound": 7.8, "transverse speed of sound": 4.46, "Debye temperature": 544}}, {"method": "vdW-DF2, from the elastic constants", "program": "VASP 6.6.1", "structure_from": "vdW-DF2", "calculation": "Christoffel's equation for sound", "values": {"longitudinal speed of sound": 7.43, "transverse speed of sound": 4.5, "Debye temperature": 534}}, {"method": "vdW-DF3-opt2, from the elastic constants", "program": "VASP 6.6.1", "structure_from": "vdW-DF3-opt2", "calculation": "Christoffel's equation for sound", "values": {"longitudinal speed of sound": 7.74, "transverse speed of sound": 4.44, "Debye temperature": 541}}], "meta-GGAs": [{"method": "LAK, from the elastic constants", "program": "VASP 6.6.1", "structure_from": "LAK", "calculation": "Christoffel's equation for sound", "values": {"longitudinal speed of sound": 8.23, "transverse speed of sound": 4.86, "Debye temperature": 590}}, {"method": "MS2, from the elastic constants", "program": "VASP 6.6.1", "structure_from": "MS2", "calculation": "Christoffel's equation for sound", "values": {"longitudinal speed of sound": 8.3, "transverse speed of sound": 4.81, "Debye temperature": 588}}, {"method": "revTPSS, from the elastic constants", "program": "VASP 6.6.1", "structure_from": "revTPSS", "calculation": "Christoffel's equation for sound", "values": {"longitudinal speed of sound": 7.87, "transverse speed of sound": 4.5, "Debye temperature": 550}}, {"method": "r²SCAN, from the elastic constants", "program": "VASP 6.6.1", "structure_from": "r²SCAN", "calculation": "Christoffel's equation for sound", "values": {"longitudinal speed of sound": 8.1, "transverse speed of sound": 4.7, "Debye temperature": 573}}]}, "without_a_value": [{"methods": ["Christoffel's equation for sound, on SCAN in VASP", "Christoffel's equation for sound, on r²SCAN+D3 in our DFT code"], "why": "It ran, and gave no value of this that we count. Its report says: Stiffness: a strain of about 2% moves atoms by up to 0.50 Å, too far for the stresses to be taken as linear in it, so there are no reliable elastic constants."}, {"methods": ["small strains in HSE06, on HSE06 in our DFT code"], "why": "It ran, and gave no value of this that we count. Its report says: There are no elastic constants in HSE06. The strained cells are first relaxed in r²SCAN, from the hybrid's structure. There a strain of about 2% moves atoms by up to 0.54 Å, too far for the stresses to be taken as linear in it. So in that functional, and at that lattice, the crystal is very soft along that motion, or unstable."}, {"methods": ["small strains in HSE06, on HSE06+D3 in our DFT code"], "why": "It ran, and gave no value of this that we count. Its report says: There are no elastic constants in HSE06+D3. The strained cells are first relaxed in r²SCAN+rVV10, from the hybrid's structure. There a strain of about 2% moves atoms by up to 0.34 Å, too far for the stresses to be taken as linear in it. So in that functional, and at that lattice, the crystal is very soft along that motion, or unstable."}, {"methods": ["small strains in a hybrid, on HSEsol in our DFT code"], "why": "It ran, and gave no value of this that we count. Its report says: There are no elastic constants in HSEsol. The strained cells are first relaxed in r²SCAN, from the hybrid's structure. There a strain of about 2% moves atoms by up to 0.49 Å, too far for the stresses to be taken as linear in it. So in that functional, and at that lattice, the crystal is very soft along that motion, or unstable."}, {"methods": ["small strains in a hybrid, on PBE0 in our DFT code"], "why": "It ran, and gave no value of this that we count. Its report says: There are no elastic constants in PBE0. The strained cells are first relaxed in r²SCAN, from the hybrid's structure. There a strain of about 2% moves atoms by up to 0.52 Å, too far for the stresses to be taken as linear in it. So in that functional, and at that lattice, the crystal is very soft along that motion, or unstable."}, {"methods": ["small strains in a hybrid, on B3LYP in our DFT code"], "why": "It ran, and gave no value of this that we count. Its report says: There are no elastic constants in B3LYP. The strained cells are first relaxed in r²SCAN, from the hybrid's structure. There a strain of about 2% moves atoms by up to 0.66 Å, too far for the stresses to be taken as linear in it. So in that functional, and at that lattice, the crystal is very soft along that motion, or unstable."}, {"methods": ["small strains in a hybrid, on r²SCANh in our DFT code"], "why": "It ran, and gave no value of this that we count. Its report says: There are no elastic constants in r²SCANh. The strained cells are first relaxed in r²SCAN, from the hybrid's structure. There a strain of about 2% moves atoms by up to 0.52 Å, too far for the stresses to be taken as linear in it. So in that functional, and at that lattice, the crystal is very soft along that motion, or unstable."}, {"methods": ["small strains in a hybrid, on r²SCAN0 in our DFT code"], "why": "It ran, and gave no value of this that we count. Its report says: There are no elastic constants in r²SCAN0. The strained cells are first relaxed in r²SCAN, from the hybrid's structure. There a strain of about 2% moves atoms by up to 0.50 Å, too far for the stresses to be taken as linear in it. So in that functional, and at that lattice, the crystal is very soft along that motion, or unstable."}, {"methods": ["Christoffel's equation for sound, on r²SCAN in our DFT code"], "why": "It ran, and gave no value of this that we count. Its report says: Stiffness: a strain of about 2% moves atoms by up to 0.55 Å, too far for the stresses to be taken as linear in it, so there are no reliable elastic constants."}, {"methods": ["Christoffel's equation for sound, on LDA in our DFT code"], "why": "It ran, and gave no value of this that we count. Its report says: Stiffness: a strain of about 2% moves atoms by up to 0.53 Å, too far for the stresses to be taken as linear in it, so there are no reliable elastic constants."}, {"methods": ["Christoffel's equation for sound, on PBEsol in our DFT code"], "why": "It ran, and gave no value of this that we count. Its report says: Stiffness: a strain of about 2% moves atoms by up to 0.40 Å, too far for the stresses to be taken as linear in it, so there are no reliable elastic constants."}, {"methods": ["Christoffel's equation for sound, on RPBE in our DFT code"], "why": "It ran, and gave no value of this that we count. Its report says: Stiffness: a strain of about 2% moves atoms by up to 0.51 Å, too far for the stresses to be taken as linear in it, so there are no reliable elastic constants."}, {"methods": ["Christoffel's equation for sound, on revPBE in our DFT code"], "why": "It ran, and gave no value of this that we count. Its report says: Stiffness: a strain of about 2% moves atoms by up to 0.46 Å, too far for the stresses to be taken as linear in it, so there are no reliable elastic constants."}, {"methods": ["Christoffel's equation for sound, on BLYP in our DFT code"], "why": "It ran, and gave no value of this that we count. Its report says: Stiffness: a strain of about 2% moves atoms by up to 0.61 Å, too far for the stresses to be taken as linear in it, so there are no reliable elastic constants."}, {"methods": ["Christoffel's equation for sound, on r²SCAN+rVV10 in our DFT code", "Christoffel's equation for sound, on PBE in our DFT code"], "why": "It ran, and gave no value of this that we count. Its report says: Stiffness: a strain of about 2% moves atoms by up to 0.48 Å, too far for the stresses to be taken as linear in it, so there are no reliable elastic constants."}, {"methods": ["Christoffel's equation for sound, on r²SCAN+D4 in our DFT code"], "why": "It ran, and gave no value of this that we count. Its report says: Sound, from the elastic constants by our DFT code's r²SCAN+D4: not settled. By the program dftd4, D4's coefficients change steeply with the strain, as they do at a step in that term, so the stresses give no reliable elastic constants."}, {"methods": ["Christoffel's equation for sound, on AM05 in VASP"], "why": "It ran, and gave no value of this that we count. Its report says: Stiffness: a strain of about 2% moves atoms by up to 0.49 Å, too far for the stresses to be taken as linear in it, so there are no reliable elastic constants."}, {"methods": ["Christoffel's equation for sound, on OFR2 in VASP"], "why": "It ran, and gave no value of this that we count. Its report says: Stiffness: a strain of about 2% moves atoms by up to 0.58 Å, too far for the stresses to be taken as linear in it, so there are no reliable elastic constants."}], "notes_on_the_results": {"notes_on_several_methods": [{"methods": ["LAK, from the elastic constants", "MS2, from the elastic constants", "revTPSS, from the elastic constants", "r²SCAN, from the elastic constants"]}]}}